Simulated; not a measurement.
{"formula": "Pb5Zr3Ti2O15", "space_group": "Cmm2", "property": "band gap", "method": {"name": "HSE06, without phonons or spin–orbit coupling, but for the values that name the coupling", "program": "dft", "known_error": "In our tests on 25 oxides of early transition metals to which it gave 2 to 4 eV, HSE06 missed the measured gap, mostly an edge of absorption, by 0.4 eV on average, and was usually too wide."}, "notes": ["The change that spin–orbit coupling makes to the gap is from HSE06 made self-consistent with it.", "Coordinates of k are in the reciprocal axes of the conventional cell."], "structure": {"cell": {"a": 5.692, "b": 28.484, "c": 4.302}, "sites": [["Pb", "2a", 0, 0, 0], ["Pb", "4e", 0, 0.2032, 0.0131], ["Pb", "4e", 0, 0.3966, 0.0047], ["Zr", "2b", 0, 0.5, 0.5668], ["Zr", "4e", 0, 0.1037, 0.5698], ["Ti", "4e", 0, 0.2977, 0.5634], ["O", "2b", 0, 0.5, 0.1096], ["O", "4c", 0.25, 0.25, 0.6586], ["O", "4e", 0, 0.1043, 0.1116], ["O", "4e", 0, 0.2967, 0.1571], ["O", "8f", 0.2369, 0.3457, 0.6532], ["O", "8f", 0.2477, 0.0516, 0.6505]], "relaxed_in": "r²SCAN", "starting_structure": "a calculated one from the Alexandria database"}, "values": {"band_gap_eV": 3.37, "gap_type": "indirect", "valence_top_at": "zone-boundary point k = (0.5, 0.5, 0)", "conduction_bottom_at": "zone-boundary point k = (0, 0, 0.5)", "least_direct_gap_eV": 4.0, "least_direct_gap_at": "zone-boundary point k = (0, 0, 0.5)", "band_gap_with_spin_orbit_eV": 3.11, "least_direct_gap_with_spin_orbit_eV": 3.73}, "ground_state": {"method": "r²SCAN", "program": "dft", "energy_above_hull_meV_per_atom": 31, "band_gap_eV": 2.6, "band_gap_with_spin_orbit_eV": 2.53, "magnetic_order": "none"}, "run_times": {"this_property": ["HSE06 single point with band energies, 2 runs (25 atoms): 26 s (12 k-points, bands at 1 k-point) and 50 s (30 k-points, bands at 4 k-points) on 16 vCPUs (AMD EPYC).", "HSE06+SOC single point with band energies (25 atoms, 12 k-points, bands at 1 k-point): 88 s on 32 vCPUs (AMD EPYC).", "Together these used 67 vCPU-minutes."]}}